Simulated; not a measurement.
{"formula": "SrScGa", "space_group": "P4/nmm", "property": "orbital make-up of the electronic states", "method": {"name": "r²SCAN, with Löwdin's projections of the states", "program": "our DFT code", "known_error": "In our tests on 61 crystals, our DFT code and VASP agreed within 0.05 eV on a centre and 1 point on a share nine times in ten, but another choice of orbitals often changes a share by 10 to 60% of itself, and typically moves a centre by 0.1 eV, or by 0.3 for an early metal's d and 0.7 for a metal's p."}, "notes": ["Our DFT code projects the states on free atoms' orbitals, made orthogonal by Löwdin's method, and our own script averages over energy, so counts and shares are approximate.", "A shell's centre is the mean energy of the middle 80% of its filled states, over all its element's atoms, and its marks are the means around their 10% and 90% points. Its count includes its share of the bonds, so a formally empty shell has one too.", "Energies are from the valence-band top, and states are counted down to −17 eV. A shell may have gaps between its marks, so its centre is a mean and needn't be a level. Weight in a distant band can pull a mark far out, and the centre too.", "The shares of the highest filled and the lowest empty state are means over any states that are degenerate with them. Those within 0.3 eV can differ, since a flatter band nearby can outweigh that state.", "The rest of the states lies in shells that aren't named, such as most elements' outer s, or in no orbital, as between the atoms. Most metals' empty p shells aren't projected on, so their neighbours' counts and shares take in part of that weight.", "The empty d shell of Sr is projected on for the shares, and not for the counts.", "The d shells of Sr and Sc are wide enough to take in part of the neighbours' states, so their weight in the filled states can be too high.", "The remaining notes are on the crystal's structure and ground state.", "In an intermetallic compound, boride, carbide or silicide of a transition metal, the gap in r²SCAN can be too wide as well as too narrow."], "values": {"filled_shells": {"Sc 3d": {"electrons_per_atom": 1.7, "centre_eV": -1.01, "lower_mark_eV": -3.9, "upper_mark_eV": -0.3}, "Ga 4s": {"electrons_per_atom": 1.4, "centre_eV": -5.76, "lower_mark_eV": -6.4, "upper_mark_eV": -4.4}, "Ga 4p": {"electrons_per_atom": 3.4, "centre_eV": -1.02, "lower_mark_eV": -2.3, "upper_mark_eV": -0.3}}, "shares_within_0.3_eV_of_the_valence_band_top_percent": {"Ga 4p": 52, "Sc 3d": 27, "Sr 4d": 18, "the rest": 3}, "shares_within_0.3_eV_of_the_conduction_band_bottom_percent": {"Sc 3d": 63, "Sr 4d": 17, "Ga 4p": 5, "the rest": 14}, "shares_of_the_highest_filled_state_percent": {"Ga 4p": 84, "Sc 3d": 6, "Sr 4d": 3, "the rest": 6}, "shares_of_the_lowest_empty_state_percent": {"Sc 3d": 59, "Sr 4d": 17, "Ga 4p": 1, "the rest": 23}}, "structure": {"origin_choice": 2, "cell": {"a": 4.881, "c": 7.221}, "sites": [["Sr", "2c", 0.25, 0.25, 0.3605], ["Sc", "2a", 0.75, 0.25, 0], ["Ga", "2c", 0.25, 0.25, 0.8073]], "relaxed_in": "r²SCAN", "starting_structure": "a calculated one from the Alexandria database"}, "ground_state": {"method": "r²SCAN", "program": "our DFT code", "energy_above_hull_meV_per_atom": 8, "magnetic_order": "none"}, "run_times": {"this_property": ["Our DFT code, r²SCAN single point with density of states, 2 runs (6 atoms, 144 k-points, 1,152-point k-mesh for the density of states): 22 to 27 s each on 4 vCPUs (AMD EPYC).", "Of these, the runs added for the analysis of the shells (methods run: r²SCAN) used 1.8 vCPU-minutes.", "Of these, the runs added for the analysis of the band edges (methods run: r²SCAN) used 88 vCPU-seconds.", "A calculation may also rest on runs that weren't added for it."]}}